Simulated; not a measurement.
{"formula": "Zn2SiAs3", "space_group": "Imm2", "property": "electric field gradients and quadrupole couplings", "method": {"name": "r²SCAN", "program": "dft", "known_error": "In our tests on 74 crystals, 83 quadrupole couplings of various elements lay typically 10% from the measured ones, and within 25% four times in five, though small ones can be far off."}, "notes": ["The gradients are for atoms at rest. Vzz is the tensor's principal value of largest size. A coupling is the size of eQVzz/h, for the isotope's tabulated quadrupole moment Q (Stone, IAEA, INDC(NDS)-0833, 2021). A site's number counts its element's sites in the structure's order."], "caution": "Some of these results are doubtful; see the notes after them.", "values": {"sites": {"Zn": {"Vzz_1e21_V_per_m2": 4.54, "asymmetry": 0.17, "isotope": "67Zn", "quadrupole_coupling_size_MHz": 13.4, "highest_NQR_line_MHz": 3.99}, "Si": {"Vzz_1e21_V_per_m2": 0.46, "asymmetry": 0.49}, "As1": {"Vzz_1e21_V_per_m2": -13.8, "asymmetry": 0.69, "Vzz_axis": "along b", "isotope": "75As", "quadrupole_coupling_size_MHz": 103, "highest_NQR_line_MHz": 55.7}, "As2": {"Vzz_1e21_V_per_m2": -15.0, "asymmetry": 0.55, "Vzz_axis": "at 88° to its shortest bond (to Si)", "isotope": "75As", "quadrupole_coupling_size_MHz": 113, "highest_NQR_line_MHz": 59.2}}}, "structure": {"cell": {"a": 3.622, "b": 12.006, "c": 5.937}, "sites": [["Zn", "4d", 0, 0.3353, 0], ["Si", "2a", 0, 0, 0.0016], ["As", "2b", 0, 0.5, 0.7549], ["As", "4d", 0, 0.1629, 0.7832]], "relaxed_in": "r²SCAN", "starting_structure": "a calculated one from the Alexandria database"}, "ground_state": {"method": "r²SCAN", "program": "dft", "energy_above_hull_meV_per_atom": 54, "magnetic_order": "none"}, "notes_on_the_results": {"notes": ["By Löwdin's projections, As1's p orbital along the axis of Vzz holds 1.58 electrons, and the two across it 1.20 each on average; As2's p orbital along the axis of Vzz holds 1.59 electrons, and the two across it 1.26 each on average. These counts move charge from anions to cations, so they compare only between sites with like neighbours, and to about 0.03 electron. In our tests such counts followed large changes of a gradient, but not always those of about 10%.", "At Zn and Si, a coarser mesh of k-points may change the gradient by up to a quarter, or by 0.04 × 10²¹ V/m² where it is small."]}, "run_times": {"this_property": ["r²SCAN single point with electric field gradients, 2 runs (6 atoms): 14 s (1,536 k-points) and 20 s (3,000 k-points) on 16 vCPUs (AMD EPYC).", "r²SCAN single point (6 atoms, 648 k-points): 30 s on 4 vCPUs (AMD EPYC).", "Together these used 11 vCPU-minutes."]}}